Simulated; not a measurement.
{"formula": "Hf3ZrMn2", "space_group": "P4/mmm", "property": "Bader charges", "method": {"name": "r²SCAN, with Bader's analysis of the density", "program": "our DFT code", "known_error": "In our tests on over 100 crystals, our DFT code's and VASP's mean charges of an element differed by 0.01 e in the median, and by about 0.3 e at most, in perchlorates, where our DFT code's match a calculation with all the electrons."}, "notes": ["Sites are numbered by element in the order of the structure's list, and are given only where an element's atoms differ by 0.05 e or more.", "A Bader charge is not an oxidation state: in a salt it's usually smaller, and in an alloy it also counts how the atoms share the space.", "Our own script averages the atoms' charges, and gives any maximum of the density on a bond between two like atoms of a non-metal or metalloid to those atoms.", "Electrons between the atoms, as in an electride, count as an atom's unless the density has a maximum there.", "The values leave out spin–orbit coupling.", "The remaining notes are on the crystal's structure and ground state.", "r²SCAN can give a metal moments that are too large, or that the real one lacks, and can choose the wrong order.", "r²SCAN's large moments on Mn made several metals' volumes over 5% too large in our tests."], "caution": "The crystal's structure or ground state is in some doubt; see the notes after the results.", "values": {"mean_charges_e": {"Hf": 0.38, "Zr": 0.37, "Mn": -0.76}, "charges_of_unlike_sites_e": {"Hf1": 0.73, "Hf2": 0.21}, "mean_basin_volumes_Å3": {"Hf": 20.0, "Zr": 20.2, "Mn": 18.9}}, "structure": {"cell": {"a": 3.108, "c": 12.236}, "sites": [["Hf", "1a", 0, 0, 0], ["Hf", "2g", 0, 0, 0.3108], ["Zr", "1d", 0.5, 0.5, 0.5], ["Mn", "2h", 0.5, 0.5, 0.1535]], "relaxed_in": "r²SCAN", "starting_structure": "a calculated one from the Alexandria database"}, "ground_state": {"method": "r²SCAN", "program": "our DFT code", "energy_above_hull_meV_per_atom": 114, "magnetic_order": "antiferromagnetic"}, "notes_on_the_results": {"notes": ["The remaining notes are on the crystal's structure and ground state.", "Against the structure on which the magnetic orders were first compared, the lowest one's relaxation strains the crystal by up to 5.8% and shifts atoms by up to 0.05 Å."]}, "run_times": {"this_property": ["Our DFT code, r²SCAN single point with Bader charges (6 atoms, 726 k-points, spin-polarised): 1.7 min on 4 vCPUs (AMD EPYC)."]}}